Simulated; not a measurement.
{"formula": "CaMg3SiN4", "space_group": "I4_1/a", "property": "vacancy", "of": {"defect": "Ca vacancy", "charge": 0}, "method": {"name": "r²SCAN supercell, relaxed in a fixed cell", "program": "dft", "known_error": "In 25 pure metals the vacancy's energy was 0.3 eV from the measured one on average and up to 1.1 eV off, and five vacancies other than O's in compounds with a gap were 0.2 to 1.1 eV too low; no alloy or metallic compound was checked, and of magnetic compounds only two oxides, whose O vacancies were 0.3 and 0.9 eV too high."}, "notes": ["It is in a supercell of 72 atoms that repeats every 10.5 Å.", "In the compound the chemical potential of Ca is at most its element's, and wherever it is lower, the vacancy costs less by as much.", "Only the neutral defect was calculated, though in a crystal with a gap a charged one may cost less.", "The remaining notes are on the crystal's structure and ground state.", "The gap in r²SCAN is typically 20 to 30% too narrow, by our tests."], "caution": "Some of these results are doubtful; see the notes after them.", "structure": {"origin_choice": 2, "cell": {"a": 11.376, "c": 13.413}, "sites": [["Ca", "16f", 0.2255, 0.0148, 0.4037], ["Mg", "16f", 0.0067, 0.3841, 0.3221], ["Mg", "16f", 0.0155, 0.0886, 0.0605], ["Mg", "16f", 0.0294, 0.094, 0.5612], ["Si", "16f", 0.0399, 0.0693, 0.8032], ["N", "16f", 0.0398, 0.3992, 0.9137], ["N", "16f", 0.0539, 0.4289, 0.699], ["N", "16f", 0.0877, 0.4226, 0.1843], ["N", "16f", 0.0992, 0.42, 0.4537]], "relaxed_in": "r²SCAN", "starting_structure": "a measured one from the Crystallography Open Database"}, "values": {"formation_energy_with_its_atom_put_in_its_element_eV": 5.78, "the_same_with_no_atom_moved_eV": 6.71, "element_as": "fcc Ca (space group Fm-3m)", "change_of_net_moment_muB": 2.0}, "ground_state": {"method": "r²SCAN", "program": "dft", "energy_above_hull_meV_per_atom": 0, "magnetic_order": "none"}, "notes_on_the_results": {"notes": ["Relaxing moves the nearest atoms: 6 N by 0.12 Å outwards on average.", "The crystal's gap in r²SCAN is 3.09 eV, and the vacancy leaves 2.0 empty states about 0.1 eV above the valence band.", "Many real oxides, nitrides and halides trap a hole on one or two anions beside a cation's vacancy, and a functional without exact exchange tends to spread it. So such a vacancy's empty levels may lie much deeper in the gap, and nothing here shows that it is a shallow acceptor.", "A learned potential (PET-OMat) gave DFT its first guess, and found no other low minimum by pushing the atoms around this vacancy. Four further starting structures for DFT had a new bond between two of the vacancy's anions. Those gave no clearly lower form."]}, "run_times": {"this_property": ["The learned potential PET-OMat, relaxations of a supercell with a vacancy (71 atoms, 1 defect position): 58 s on 16 vCPUs (AMD EPYC).", "r²SCAN relaxation in a fixed cell, 11 runs (2×2×2 k-mesh): from 26 s (71 atoms, 4 steps) to 79 s (71 atoms, spin-polarised, 5 steps) on 16 vCPUs (Intel Xeon), summing to 9.5 min.", "r²SCAN single point, 23 runs: from 9 s (72 atoms, 16 k-points) to 72 s (71 atoms, 16 k-points, spin-polarised) on 16 vCPUs, summing to 16 min.", "r²SCAN single point (72 atoms, 2×2×2 k-mesh): 20 s on 4 vCPUs (Intel Xeon).", "Together these used 7.1 vCPU-hours.", "Its runs, timed or not, include those on the perfect crystal, but not any shared ones behind its element's energy."]}}